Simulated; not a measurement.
{"what": "The least recoil energy that knocks F off a surface, as in sputtering and in the ion step of plasma atomic layer etching", "surface": "bare diamond(100), with symmetric dimers (2×1), then modified (added F: 8 in the cell, or 7.9 per nm²)", "kick": "It's given to the F atom, along the outward normal.", "series": "Other records change the material, its ending, the modifier, its coverage, the kicked atoms or the angle.", "method": "Born–Oppenheimer molecular dynamics in plane-wave PAW DFT, with r²SCAN in VASP, a cutoff of 400 eV and no dipole correction. It has a shifted 2×2 mesh, Gaussian smearing of 0.08 eV, whose free energy it follows, and the PAW files C, F and H.", "search": "The kicked atoms are given one common velocity, and the rest start still, at 0 K. Velocity Verlet moves them on VASP's forces, with no thermostat and a time step that keeps each move under about 0.1 Å. As bonds stretch, the electrons are solved again from spin-polarised starts, and a lower state is taken. A trial near the threshold then goes back to about where that state became the lower. The energy that it still gains is added to the outward motion of the kicked atoms and their ligands. A trial ends once the leading atom has turned back, or has come clear, with whatever it carries, by 2.5 Å more than the covalent radii's sum and at least 4 Å, or by 0.8 Å less once it's over the whole slab and pulled by under 0.2 eV/Å. One that does neither in 1.6 ps or 700 steps, or that nears the slab's next image, counts as not leaving. One that is clear counts as leaving if it has energy to spare. That is its kinetic energy along the normal, less the binding that remains and the numerical drift of the total energy, of which a hot molecule, or one with atoms that weren't kicked, is charged only its rise's share. The binding comes from the slab and the fragment calculated apart, each neutral and as it stands. Kicks are tried until one that takes it off and one that doesn't lie within 6%. That assumes that a stronger kick never does less, which can fail where the atom runs into others or can take them with it. Where that seemed likely, a weaker kick was tried too.", "limits": "This is one site and one direction, and counts only the first flight. What leaves is taken to be neutral, and the electrons stay in their lowest state that was found. Their total spin is free to change, which a real flight may be too quick for, and would then cost more. There are no vibrations, which would spread the threshold, and no spin–orbit coupling, which would lower it for a heavy open-shell atom. It isn't the ion energy at which sputtering begins, since an ion passes on only part of its energy, and that has to be turned outwards.", "check_against_measurements": "Three thresholds in r²SCAN were checked against electron-beam damage. A threshold's largest part is the energy to free an atom, which was checked by 24 elements' cohesive energies, without zero-point or spin–orbit terms. In r²SCAN those are a mean of 0.36 eV (6%) off, and the differences between elements 0.51 eV (25%), of which 94% have the right sign. The three thresholds meet the marks that were set beforehand, but those differences miss theirs, of 20%, so a comparison between elemental solids is rough. Its bonds to other elements weren't checked.", "slab": "C₁₂₈F₈H₁₆, over 101 Å². The slab was cut from the bulk crystal, with 8 atomic layers and a back of H-ended dimers. The lowest 3 layers and their H are held. Of the surface before its modification: In r²SCAN+rVV10 this slab is slightly lower with weak magnetic moments, which may be an artefact of the functional. The modified layer is the lowest, in r²SCAN+rVV10 in our DFT code, of those that learned potentials proposed after 10,192 trial structures. A plasma leaves a layer that is less ordered, and often thicker. Its lattice is r²SCAN+rVV10's, from our DFT code. Its free atoms were relaxed in r²SCAN in VASP, to a largest force of 0.03 eV/Å.", "threshold_in_r²SCAN": {"eV": 5.6, "between_eV": [5.351, 5.645], "found": "where the spare energy vanishes, by interpolation", "the_F_leaves_just_above_it_as": "F", "ratio_to_the_frozen_removal_energy": 1.12}, "the_kicked_atoms": {"about": "In r²SCAN, before the kick. Bonds are judged by distance, up to 1.25 times the covalent radii's sum, but none is counted between a compound's cations, and only one for an H on a non-metal. Bader's charges scatter by about 0.1 e between like atoms, and divide a bond between the host's own atoms unreliably.", "kicked_mass_Da": 19.0, "depth_of_the_F_under_the_highest_atom_Å": 0.0, "bonds_to_the_rest_Å": {"F–C": [1.37]}, "Bader_charges_e": {"the_kicked_F": -0.65, "mean_of_the_atoms_that_hold_it": {"C": 0.6}}, "the_slab's_gap_on_these_k_points_eV": 2.74}, "frozen_removal_energy": {"about": "The energy to take the kicked atoms far away with every atom frozen, theirs and the slab's, as single points on the r²SCAN structure. The slab and the free atoms are each neutral, and each the lowest that a few starting spins led to. The other methods start from r²SCAN's electronic states, and only rVV10 has long-range dispersion. Nothing relaxes, so it's more than a desorption energy.", "eV": {"r²SCAN": 5.01, "r²SCAN+rVV10": 5.1, "PBEsol": 5.68, "RPBE": 4.88, "HSE06": 5.03}, "the_methods": "agree that it costs energy", "spread_eV": 0.81, "spread_%_of_r²SCAN's": 16.1, "moments_in_r²SCAN_μB": {"free F": 1, "the slab that is left": 1.0}}, "trials_in_r²SCAN": [{"kick_eV": 5.351, "outcome": "F comes clear, but would fall back", "after_fs": 80, "steps_calculated": 37, "highest_rise_Å": 2.29, "kinetic_energy_along_the_normal_eV": 0.15, "binding_that_remains_eV": 0.39, "spare_eV": -0.26, "gained_by_changes_of_spin_state_eV": 0.02, "drift_of_the_total_energy_%_of_the_kick": 0.5}, {"kick_eV": 5.645, "outcome": "F leaves", "after_fs": 56, "steps_calculated": 28, "highest_rise_Å": 2.14, "kinetic_energy_along_the_normal_eV": 0.49, "binding_that_remains_eV": 0.39, "spare_eV": 0.05, "gained_by_changes_of_spin_state_eV": 0.02, "drift_of_the_total_energy_%_of_the_kick": 0.9}, {"kick_eV": 5.956, "outcome": "F leaves", "after_fs": 56, "steps_calculated": 29, "highest_rise_Å": 2.36, "kinetic_energy_along_the_normal_eV": 0.76, "binding_that_remains_eV": 0.33, "spare_eV": 0.38, "gained_by_changes_of_spin_state_eV": 0.03, "drift_of_the_total_energy_%_of_the_kick": 0.7}, {"kick_eV": 7.314, "outcome": "F leaves", "after_fs": 43, "steps_calculated": 30, "highest_rise_Å": 2.48, "kinetic_energy_along_the_normal_eV": 2.17, "binding_that_remains_eV": 0.34, "spare_eV": 1.77, "gained_by_changes_of_spin_state_eV": 0.01, "drift_of_the_total_energy_%_of_the_kick": 0.8}], "the_slowest_flight_that_left": {"about": "In r²SCAN, after the kick of 5.645 eV. The rise, the kinetic energy and the pull are along the normal, for the centre of mass of the kicked atoms with any ligands that hung on them, less any that have broken away. Their moment is that within the PAW spheres, which hold only part of it.", "columns": ["fs", "rise_Å", "kinetic_energy_eV", "the_cell's_potential_energy_eV", "pull_back_eV_per_Å", "moment_μB"], "rows": [[7.58, 0.53, 3.79, 1.78, 4.45, 0.0], [17.68, 1.05, 1.75, 3.69, 3.11, 0.0], [32.22, 1.55, 0.83, 4.56, 1.0, 0.51], [50.41, 2.02, 0.53, 4.81, 0.42, 0.62]], "hardest_pull_eV_per_Å": 4.54, "at_a_rise_of_Å": 0.44, "as_F_comes_clear": {"angle_from_the_normal_deg": 20, "kinetic_energy_of_its_sideways_motion_eV": 0.06, "kinetic_energy_of_the_slab_eV": 0.31, "largest_move_of_an_atom_of_the_slab_Å": 0.13}}, "least_energy_of_a_particle_that_could_give_the_kick": {"about": "By the kinematics of one elastic head-on collision, from the r²SCAN threshold. They hold only for one direct hit from behind the atom, as by an electron that has crossed a thin foil, and aren't thresholds for a plasma's ions.", "an_ion_eV": {"He": 9.73, "Ne": 5.6, "Ar": 6.4, "Kr": 9.29, "Xe": 12.7}, "an_electron_keV": 46.3}, "tests_of_the_method": {"The frozen removal energy in r²SCAN on a Γ-centred 3×3 mesh": {"eV": 5.01, "difference_eV": 0.0, "difference_%": 0.0}}, "structure": {"about": "In Å, with atoms counted from 0.", "cell": [[10.062, 0.0, 0.0], [0.0, 10.062, 0.0], [0.0, 0.0, 22.4]], "symbols": ["C", "C", "C", "C", "C", "C", "C", "C", "C", "C", "C", "C", "C", "C", "C", "C", "C", "C", "C", "C", "C", "C", "C", "C", "C", "C", "C", "C", "C", "C", "C", "C", "C", "C", "C", "C", "C", "C", "C", "C", "C", "C", "C", "C", "C", "C", "C", "C", "H", "H", "H", "H", "H", "H", "H", "H", "H", "H", "H", "H", "H", "H", "H", "H", "C", "C", "C", "C", "C", "C", "C", "C", "C", "C", "C", "C", "C", "C", "C", "C", "C", "C", "C", "C", "C", "C", "C", "C", "C", "C", "C", "C", "C", "C", "C", "C", "C", "C", "C", "C", "C", "C", "C", "C", "C", "C", "C", "C", "C", "C", "C", "C", "C", "C", "C", "C", "C", "C", "C", "C", "C", "C", "C", "C", "C", "C", "C", "C", "C", "C", "C", "C", "C", "C", "C", "C", "C", "C", "C", "C", "C", "C", "C", "C", "F", "F", "F", "F", "F", "F", "F", "F"], "positions": [[2.516, 2.103, 3.038], [2.516, 5.511, 3.014], [2.516, 7.133, 3.038], [2.516, 0.481, 3.013], [5.032, 2.103, 3.038], [5.031, 5.511, 3.014], [5.031, 7.133, 3.038], [5.032, 0.481, 3.013], [7.547, 2.103, 3.038], [7.547, 5.511, 3.014], [7.547, 7.133, 3.038], [7.547, 0.481, 3.013], [0.001, 2.103, 3.038], [0.0, 5.511, 3.014], [0.0, 7.133, 3.038], [0.001, 0.481, 3.013], [3.774, 5.146, 3.818], [3.774, 7.481, 3.853], [3.774, 0.115, 3.818], [3.774, 2.451, 3.853], [6.289, 5.146, 3.818], [6.289, 7.481, 3.853], [6.289, 0.115, 3.818], [6.289, 2.451, 3.853], [8.804, 5.146, 3.818], [8.804, 7.481, 3.853], [8.805, 0.115, 3.818], [8.804, 2.451, 3.853], [1.258, 5.146, 3.818], [1.258, 7.481, 3.852], [1.258, 0.115, 3.818], [1.258, 2.451, 3.853], [3.774, 3.819, 4.641], [3.774, 6.286, 4.83], [3.774, 8.85, 4.641], [3.774, 1.255, 4.829], [6.289, 3.819, 4.642], [6.289, 6.286, 4.83], [6.289, 8.85, 4.641], [6.289, 1.255, 4.83], [8.804, 3.819, 4.641], [8.804, 6.286, 4.83], [8.804, 8.85, 4.641], [8.804, 1.255, 4.829], [1.258, 3.819, 4.641], [1.258, 6.286, 4.829], [1.258, 8.85, 4.641], [1.258, 1.255, 4.83], [2.516, 2.549, 2.038], [2.516, 5.096, 2.001], [2.516, 7.579, 2.038], [2.516, 0.067, 2.0], [5.032, 2.549, 2.038], [5.031, 5.096, 2.001], [5.031, 7.579, 2.038], [5.032, 0.066, 2.0], [7.547, 2.549, 2.038], [7.546, 5.096, 2.001], [7.546, 7.578, 2.038], [7.547, 0.067, 2.0], [0.001, 2.549, 2.038], [0.0, 5.096, 2.001], [0.0, 7.579, 2.038], [0.001, 0.066, 2.0], [5.031, 6.289, 5.678], [5.031, 8.851, 5.561], [5.031, 1.262, 5.687], [5.031, 3.816, 5.574], [7.547, 6.292, 5.687], [7.547, 8.847, 5.573], [7.547, 1.258, 5.677], [7.547, 3.82, 5.562], [0.0, 6.289, 5.677], [0.001, 8.851, 5.561], [0.001, 1.262, 5.687], [0.001, 3.816, 5.574], [2.516, 6.292, 5.687], [2.516, 8.847, 5.573], [2.516, 1.258, 5.677], [2.516, 3.82, 5.562], [5.031, 5.044, 6.589], [5.031, 7.594, 6.435], [5.031, 0.013, 6.589], [5.031, 2.561, 6.469], [7.547, 5.043, 6.589], [7.547, 7.591, 6.468], [7.547, 0.013, 6.589], [7.547, 2.563, 6.435], [0.0, 5.044, 6.589], [0.001, 7.594, 6.435], [0.001, 0.013, 6.589], [0.001, 2.561, 6.468], [2.516, 5.043, 6.589], [2.516, 7.591, 6.468], [2.516, 0.013, 6.589], [2.516, 2.563, 6.435], [6.26, 7.594, 7.3], [6.289, 0.013, 7.523], [6.318, 2.564, 7.3], [6.289, 5.044, 7.524], [8.833, 7.594, 7.3], [8.804, 0.013, 7.523], [8.776, 2.564, 7.3], [8.805, 5.044, 7.523], [1.23, 7.594, 7.3], [1.259, 0.013, 7.523], [1.287, 2.564, 7.3], [1.258, 5.044, 7.523], [3.802, 7.594, 7.3], [3.773, 0.013, 7.523], [3.745, 2.564, 7.3], [3.774, 5.044, 7.523], [6.278, 6.4, 8.316], [6.278, 8.746, 8.341], [6.3, 1.37, 8.316], [6.3, 3.715, 8.341], [8.816, 6.4, 8.316], [8.816, 8.746, 8.341], [8.793, 1.37, 8.316], [8.793, 3.715, 8.34], [1.247, 6.4, 8.316], [1.247, 8.746, 8.341], [1.269, 1.37, 8.316], [1.269, 3.715, 8.34], [3.785, 6.4, 8.316], [3.785, 8.746, 8.341], [3.763, 1.37, 8.316], [3.763, 3.715, 8.34], [7.547, 8.254, 9.006], [7.547, 1.725, 9.123], [7.547, 3.347, 9.14], [7.547, 6.88, 8.991], [0.0, 8.377, 9.14], [0.001, 1.85, 8.991], [0.001, 3.223, 9.006], [0.001, 6.756, 9.124], [2.516, 8.254, 9.006], [2.516, 1.725, 9.123], [2.516, 3.347, 9.14], [2.516, 6.881, 8.991], [5.031, 8.377, 9.14], [5.031, 1.85, 8.991], [5.031, 3.224, 9.006], [5.031, 6.756, 9.124], [2.518, 3.852, 10.417], [7.549, 1.194, 10.391], [7.549, 3.852, 10.417], [2.518, 11.255, 10.391], [5.031, 8.88, 10.418], [0.0, 6.227, 10.392], [5.031, 6.227, 10.392], [0.0, 8.88, 10.418]], "held_atoms": [0, 1, 2, 3, 4, 5, 6, 7, 8, 9, 10, 11, 12, 13, 14, 15, 16, 17, 18, 19, 20, 21, 22, 23, 24, 25, 26, 27, 28, 29, 30, 31, 32, 33, 34, 35, 36, 37, 38, 39, 40, 41, 42, 43, 44, 45, 46, 47, 48, 49, 50, 51, 52, 53, 54, 55, 56, 57, 58, 59, 60, 61, 62, 63], "kicked_atoms": [144], "direction_of_the_kick": [0, 0, 1], "moves_of_over_0.2_Å_by_the_end_of_the_trial_at_5.645_eV": {"F 144": [0.0, -0.36, 2.14]}}, "run_times": ["r²SCAN relaxation in VASP (152 atoms): 668 s on 32 vCPUs (AMD EPYC).", "single point in VASP (r²SCAN), 8 runs (151 to 152 atoms): 167 to 2,748 s each on 32 vCPUs (AMD EPYC, Intel Xeon).", "single points of a free atom or molecule in VASP, in several spin states (r²SCAN) (1 atoms): 45 s on 16 vCPUs (AMD EPYC).", "a leg of a r²SCAN trajectory in VASP, 7 runs (152 atoms): 1,201 to 5,602 s each on 32 vCPUs (AMD EPYC, Intel Xeon).", "single points in VASP (r²SCAN, r²SCAN+rVV10, PBEsol, RPBE), 2 runs (151 to 152 atoms): 221 to 318 s each on 32 vCPUs (AMD EPYC).", "single points of a free atom or molecule in VASP, in several spin states (r²SCAN, r²SCAN+rVV10, PBEsol, RPBE) (1 atoms): 59 s on 16 vCPUs (AMD EPYC).", "r²SCAN single point in VASP, with Bader's charges by critic2 (152 atoms): 226 s on 32 vCPUs (AMD EPYC).", "single points in VASP (r²SCAN, HSE06), 2 runs (151 to 152 atoms): 5,086 to 8,601 s each on 32 vCPUs (AMD EPYC).", "single points of a free atom or molecule in VASP, in several spin states (r²SCAN, HSE06) (1 atoms): 47 s on 16 vCPUs (AMD EPYC)."]}